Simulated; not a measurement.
{"formula": "ErCd", "space_group": "Pm-3m", "property": "orbital make-up of the electronic states", "method": {"name": "r²SCAN, with Löwdin's projections of the states", "program": "our DFT code", "known_error": "In our tests on 61 crystals, our DFT code and VASP agreed within 0.05 eV on a centre and 1 point on a share nine times in ten, but another choice of orbitals often changes a share by 10 to 60% of itself, and typically moves a centre by 0.1 eV, or by 0.3 for an early metal's d and 0.7 for a metal's p."}, "notes": ["Our DFT code projects the states on free atoms' orbitals, made orthogonal by Löwdin's method, and our own script averages over energy, so counts and shares are approximate.", "A shell's centre is the mean energy of the middle 80% of its filled states, over all its element's atoms, and its marks are the means around their 10% and 90% points. Its count includes its share of the bonds, so a formally empty shell has one too.", "In our tests against measurement (in arXiv:1505.05245 and arXiv:2007.11150), r²SCAN put the d states of Zn and Cd 1.6 to 3.2 eV too high.", "Energies are from the Fermi level, and states are counted down to −17 eV. A shell may have gaps between its marks, so its centre is a mean and needn't be a level. Weight in a distant band can pull a mark far out, and the centre too.", "Densities of states are of both spins, and are converged to about 5%, except beside narrow peaks and in dips. Those at the Fermi level are averaged over about 0.1 eV, so beside a steep edge they take in its tail.", "The rest of the states lies in shells that aren't named, such as most elements' outer s, or in no orbital, as between the atoms. Most metals' empty p shells aren't projected on, so their neighbours' counts and shares take in part of that weight.", "The d shell of Er is wide enough to take in part of the neighbours' states, so its weight in the filled states and at the Fermi level can be too high.", "The remaining notes are on the crystal's structure and ground state.", "Er is calculated as trivalent, with its 4f electrons held in the core, so their moment and levels are left out. Its PAW file is pslibrary's, regenerated with an added f projector that was set by agreement with VASP."], "structure": {"cell": {"a": 3.685}, "sites": [["Er", "1a", 0, 0, 0], ["Cd", "1b", 0.5, 0.5, 0.5]], "relaxed_in": "r²SCAN", "starting_structure": "a calculated one from the Materials Project"}, "values": {"filled_shells": {"Er 5d": {"electrons_per_atom": 2.4, "centre_eV": -1.76, "lower_mark_eV": -4.9, "upper_mark_eV": -0.2}, "Cd 4d": {"electrons_per_atom": 9.9, "centre_eV": -9.01, "lower_mark_eV": -9.2, "upper_mark_eV": -8.8}}, "states_at_the_fermi_level_per_eV_per_atom": 0.74, "mean_states_per_eV_per_atom_in_ranges_from_the_fermi_level": {"−1.5 to 0 eV": 0.63, "−0.3 to 0 eV": 0.68, "0 to 0.3 eV": 0.92, "0 to 1.5 eV": 0.78}, "shares_at_the_fermi_level_percent": {"Er 5d": 79, "Cd 4d": 1, "the rest": 20}, "states_at_the_fermi_level_per_eV_per_atom_of_its_element": {"Er 5d": 1.16, "Cd 4d": 0.022}}, "ground_state": {"method": "r²SCAN", "program": "our DFT code", "energy_above_hull_meV_per_atom": 0, "magnetic_order_without_4f_moments": "none"}, "notes_on_the_results": {"notes": ["Within 1.5 eV of the Fermi level the density of states, per eV and atom and averaged over about 0.1 eV, is highest (1.35) at +1.40 eV. Within 1.5 eV of the Fermi level it is lowest (0.16) at +0.75 eV."]}, "run_times": {"this_property": ["Our DFT code, r²SCAN single point with density of states (2 atoms, 10×10×10 k-mesh, 18×18×18 k-mesh for the density of states): 6 s on 4 vCPUs (AMD EPYC)."]}}